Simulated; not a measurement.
{"formula": "Sr3Ni7N4", "space_group": "Immm", "property": "relaxed structure and formation energy", "method": {"name": "r²SCAN", "program": "dft", "known_error": "On magnetic metals in our tests, it missed measured formation enthalpies by 0.08 eV per atom and volumes by 2% on average. Its competing phases and elements may have used any of our builds. Put on one zero, their energies agreed within 0.13 meV per atom in nine of ten, but about one magnetic run in fifty ended in another state."}, "notes": ["A learned potential took the relaxation's first steps, and DFT finished it. No distortion of lower symmetry was looked for, except any that an order of spins or orbitals brings, so the crystal may be unstable against one.", "The hull is built from a list of measured and predicted phases of these elements, in the same method. Most of those were relaxed by a learned potential and then loosely by DFT, which in a few left the potential's cell as it was.", "In our tests the cohesive energies of 22 transition metals missed by 0.4 eV per atom on average, and a compound carries its elements' errors in proportion.", "The states at the Fermi level are averaged over about 0.1 eV.", "A label such as Sr1 counts that element's sites, in the structure's order.", "Our list of phases has no other structure of this formula, so none was compared.", "r²SCAN can give a metal moments that are too large, or that the real one lacks, and can choose the wrong order."], "caution": "Some of these results are doubtful; see the notes after them.", "structure": {"cell": {"a": 3.773, "b": 7.08, "c": 16.503}, "sites": [["Sr", "2a", 0, 0, 0], ["Sr", "4i", 0, 0, 0.2253], ["Ni", "2c", 0.5, 0.5, 0], ["Ni", "4j", 0.5, 0, 0.3937], ["Ni", "8l", 0, 0.2543, 0.3837], ["N", "4i", 0, 0, 0.3873], ["N", "4j", 0.5, 0, 0.1173]], "relaxed_in": "r²SCAN", "before_relaxation": {"source": "a calculated one, made by putting other elements into a structure from the Materials Project or the Crystallography Open Database and relaxing it with the learned potential PET-OMat", "space_group": "Immm", "cell": {"a": 3.791, "b": 7.097, "c": 16.577}, "sites": [["Sr", "2a", 0, 0, 0], ["Sr", "4i", 0, 0, 0.2262], ["Ni", "2c", 0.5, 0.5, 0], ["Ni", "4j", 0.5, 0, 0.3942], ["Ni", "8l", 0, 0.2549, 0.3843], ["N", "4i", 0, 0, 0.3869], ["N", "4j", 0.5, 0, 0.118]]}}, "values": {"formation_energy_eV_per_atom": -0.382, "energy_above_hull_meV_per_atom": 34, "cohesive_energy_eV_per_atom": 4.46, "band_gap_eV": 0.0, "states_at_fermi_level_per_eV_per_atom": 0.35, "unenhanced_sommerfeld_coefficient_mJ_per_K2_per_mol_of_atoms": 0.83, "density_g_per_cm3": 5.5, "volume_Å3_per_atom": 15.75, "magnetic_order": "antiferromagnetic", "kind_of_order_is_decided_in_this_method": true, "net_moment_μB_per_formula_unit": 0.0, "dimensions_of_bonding": 3, "is_polar": false, "nearest_neighbours_Å": {"Ni–N": 1.74, "Sr–N": 2.59}, "neighbours": {"Sr1": "4 N at 2.70 Å and 8 Ni at 3.20 Å", "Sr2": "3 N (2 at 2.59 and 1 at 2.67 Å) and 8 Ni (4 at 3.13, 2 at 3.17 and 2 at 3.36 Å)", "Ni1": "2 N at 1.86 Å (180° apart) and 8 Ni (4 at 2.58 and 4 at 2.63 Å)", "Ni2": "2 N at 1.89 Å (174° apart), 6 Ni (2 at 2.58 and 4 at 2.61 Å) and 2 Sr at 3.36 Å", "Ni3": "2 N at 1.74 and 1.80 Å (179° apart), 3 Ni (2 at 2.61 and 1 at 2.63 Å) and 5 Sr (2 at 3.13, 1 at 3.17 and 2 at 3.20 Å)", "N1": "5 Ni (2 at 1.80, 1 at 1.86 and 2 at 1.89 Å) and 1 Sr at 2.67 Å [NNi₅Sr octahedron, angles 87 to 93°]", "N2": "2 Ni at 1.74 Å (179° apart) and 4 Sr (2 at 2.59 and 2 at 2.70 Å) [NNi₂Sr₄ octahedron]"}, "shortest_distances_of_other_pairs_Å": {"Sr–Sr": 3.72}, "lowest_mixture_of_other_formulas": [{"formula": "SrNiN", "space_group": "Pnma", "share_of_atoms": 0.429, "formation_energy_eV_per_atom": -0.643, "structure_is_from": "the Materials Project"}, {"formula": "Ni", "share_of_atoms": 0.357}, {"formula": "SrN2", "space_group": "I4/mmm", "share_of_atoms": 0.214, "formation_energy_eV_per_atom": -0.654, "structure_is_from": "the Materials Project"}], "energy_above_that_mixture_meV_per_atom": 34}, "notes_on_the_results": {"notes": ["Through its 4 N, Sr1 shares edges with 4 Sr, and corners with 4 Sr (Sr–N–Sr 178°). Through its 3 N, Sr2 shares an edge with 1 Sr, and corners with 4 Sr (Sr–N–Sr 93 to 178°). That count leaves out Ni.", "The formation energy is relative to fcc Sr (ferromagnetic in r²SCAN, unlike the real metal; the moments lower that metal by about 8 meV per Sr atom), ferromagnetic fcc Ni and N₂ molecules.", "In its magnetic order, a distortion shifts atoms by up to 0.04 Å, which is averaged out in the structure that is given.", "Without a U, r²SCAN may turn an insulating nitride with moments into a metal: in our tests HSE06 opened a gap of over 0.3 eV in 12 of 40 such metals."]}, "run_times": {"relaxation_and_ground_state": ["The learned potential PET-OMat, first guess at the structure, which DFT may not use (14 atoms): 6 s on 4 vCPUs (Intel Xeon).", "r²SCAN single point, 13 runs (spin-polarised): from 5 s (14 atoms, 48 k-points) to 55 s (28 atoms, 120 k-points, light settings) on 16 vCPUs, summing to 4.5 min.", "r²SCAN single point, 31 runs: from 8 s (14 atoms, 135 k-points, light settings) to 4.4 min (28 atoms, 120 k-points, spin-polarised, light settings) on 4 vCPUs, summing to 42 min.", "r²SCAN single point, 2 runs (28 atoms, spin-polarised): 5 s (96 k-points, light settings) and 5 s (240 k-points) on one H100 GPU.", "r²SCAN relaxation (14 atoms, 200 k-points, spin-polarised, 6 steps): 74 s on 4 vCPUs (Intel Xeon 6975P-C).", "r²SCAN relaxation (28 atoms, 120 k-points, spin-polarised, 5 steps): 52 s on 16 vCPUs (AMD EPYC).", "r²SCAN single point with band energies (28 atoms, 240 k-points, bands at 138 k-points, spin-polarised): 7 s on one H100 GPU.", "Together these used 4.3 vCPU-hours and 17 s of an H100."]}}